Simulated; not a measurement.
{"series": "One layer on WSi₂N₄, parallel, on a common lattice", "what_changes": "the upper layer", "about": "These values are gathered from the members' own records, and the series may have further members that aren't given here. A pair of members is compared in the methods that have both. The methods disagree on it if two put it in opposite orders, each by more than any stated margin, and it's otherwise too close to tell if one is within that margin. Signs are counted likewise. A percentage is null where the mean size is within the margin. Agreement between methods doesn't show that they're right.", "quantities": [{"quantity": "the size of the change in the potential's step between the two hollow stackings, in mV", "methods_and_checks": ["Plane-wave PAW DFT in VASP, for free-standing layers with static nuclei, each in its method's own structure. Any values in HSE06 or the RPA are instead single points on the r²SCAN+rVV10 structures. Each layer's type of structure is assumed, and it may never have been made in that form. r²SCAN+rVV10's steps are 10% off measured ones in bilayers and 20% in thicker stacks, for BN and dichalcogenides. It puts MoS₂'s above those of WS₂, MoSe₂ and WSe₂, where the one study of all four puts it lowest. Barriers, binding energies and gaps weren't checked against measurements, and the one wall's width that was is 51% too large. "], "members": [{"member": "MoSiGeN₄ (N–Ge–N–Mo–N–Si–N from the bottom)", "r²SCAN+rVV10": 223.8, "LDA": 232.5, "HSE06-D3(BJ)": 221.1}, {"member": "MoSiGeN₄ (N–Si–N–Mo–N–Ge–N from the bottom)", "r²SCAN+rVV10": 291.5, "LDA": 305.9, "HSE06-D3(BJ)": 282.5}, {"member": "WSiGeN₄ (N–Ge–N–W–N–Si–N from the bottom)", "r²SCAN+rVV10": 225.6, "LDA": 236.3, "HSE06-D3(BJ)": 223.0}, {"member": "WSiGeN₄ (N–Si–N–W–N–Ge–N from the bottom)", "r²SCAN+rVV10": 287.7, "LDA": 308.3, "HSE06-D3(BJ)": 277.6}, {"member": "WSi₂N₄", "r²SCAN+rVV10": 267.2, "LDA": 277.3, "HSE06-D3(BJ)": 258.6}], "agreement": {"margin": 1.0, "all methods": {"on_each_member's_sign": {"agree": 5, "disagree": 0}, "on_each_pair's_order": {"agree": 9, "disagree": 1}}, "LDA against r²SCAN+rVV10": {"on_each_member's_sign": {"agree": 5, "disagree": 0}, "on_each_pair's_order": {"agree": 9, "disagree": 1}, "mean_difference": 12.9, "mean_absolute_difference_as_percent_of_the_mean_size": 5.0, "mean_absolute_difference_in_changes_between_members_as_percent_of_their_mean_size": 14.2}, "HSE06-D3(BJ) against r²SCAN+rVV10": {"on_each_member's_sign": {"agree": 5, "disagree": 0}, "on_each_pair's_order": {"agree": 10, "disagree": 0}, "mean_difference": -6.6, "mean_absolute_difference_as_percent_of_the_mean_size": 2.5, "mean_absolute_difference_in_changes_between_members_as_percent_of_their_mean_size": 10.8}}}, {"quantity": "the barrier to sliding out of the lower hollow, in meV per cell"}, {"quantity": "the binding energy, in meV/Å²"}, {"quantity": "the spacing in the lower hollow, in Å", "methods_and_checks": ["Plane-wave PAW DFT in VASP, for free-standing layers with static nuclei, each in its method's own structure. Any values in HSE06 or the RPA are instead single points on the r²SCAN+rVV10 structures. Each layer's type of structure is assumed, and it may never have been made in that form. r²SCAN+rVV10's steps are 10% off measured ones in bilayers and 20% in thicker stacks, for BN and dichalcogenides. It puts MoS₂'s above those of WS₂, MoSe₂ and WSe₂, where the one study of all four puts it lowest. Barriers, binding energies and gaps weren't checked against measurements, and the one wall's width that was is 51% too large. "], "members": [{"member": "MoSiGeN₄ (N–Ge–N–Mo–N–Si–N from the bottom)", "r²SCAN+rVV10": 2.908, "LDA": 2.903}, {"member": "MoSiGeN₄ (N–Si–N–Mo–N–Ge–N from the bottom)", "r²SCAN+rVV10": 2.988, "LDA": 2.991}, {"member": "WSiGeN₄ (N–Ge–N–W–N–Si–N from the bottom)", "r²SCAN+rVV10": 2.916, "LDA": 2.905}, {"member": "WSiGeN₄ (N–Si–N–W–N–Ge–N from the bottom)", "r²SCAN+rVV10": 2.999, "LDA": 2.995}, {"member": "WSi₂N₄", "r²SCAN+rVV10": 2.994, "LDA": 3.004}], "agreement": {"margin": 0.005, "all methods": {"on_each_member's_sign": {"agree": 5, "disagree": 0}, "on_each_pair's_order": {"agree": 6, "disagree": 0, "too_close_to_tell": 4}}, "LDA against r²SCAN+rVV10": {"on_each_member's_sign": {"agree": 5, "disagree": 0}, "on_each_pair's_order": {"agree": 7, "disagree": 0, "too_close_to_tell": 3}, "mean_difference": -0.0014, "mean_absolute_difference_as_percent_of_the_mean_size": 0.2, "mean_absolute_difference_in_changes_between_members_as_percent_of_their_mean_size": 19.2}}}, {"quantity": "the gap in the hollow that is lower in r²SCAN+rVV10, in eV", "methods_and_checks": ["Plane-wave PAW DFT in VASP, for free-standing layers with static nuclei, each in its method's own structure. Any values in HSE06 or the RPA are instead single points on the r²SCAN+rVV10 structures. Each layer's type of structure is assumed, and it may never have been made in that form. r²SCAN+rVV10's steps are 10% off measured ones in bilayers and 20% in thicker stacks, for BN and dichalcogenides. It puts MoS₂'s above those of WS₂, MoSe₂ and WSe₂, where the one study of all four puts it lowest. Barriers, binding energies and gaps weren't checked against measurements, and the one wall's width that was is 51% too large. "], "members": [{"member": "MoSiGeN₄ (N–Ge–N–Mo–N–Si–N from the bottom)", "r²SCAN+rVV10": 0.74, "LDA": 0.625, "HSE06": 1.11}, {"member": "MoSiGeN₄ (N–Si–N–Mo–N–Ge–N from the bottom)", "r²SCAN+rVV10": 1.298, "LDA": 1.171, "HSE06": 1.688}, {"member": "WSiGeN₄ (N–Ge–N–W–N–Si–N from the bottom)", "r²SCAN+rVV10": 1.342, "LDA": 1.159, "HSE06": 1.787}, {"member": "WSiGeN₄ (N–Si–N–W–N–Ge–N from the bottom)", "r²SCAN+rVV10": 1.876, "LDA": 1.681, "HSE06": 2.336}, {"member": "WSi₂N₄", "r²SCAN+rVV10": 2.115, "LDA": 1.918, "HSE06": 2.596}], "agreement": {"margin": 0.02, "all methods": {"on_each_member's_sign": {"agree": 5, "disagree": 0}, "on_each_pair's_order": {"agree": 9, "disagree": 1}}, "LDA against r²SCAN+rVV10": {"on_each_member's_sign": {"agree": 5, "disagree": 0}, "on_each_pair's_order": {"agree": 9, "disagree": 0, "too_close_to_tell": 1}, "mean_difference": -0.163, "mean_absolute_difference_as_percent_of_the_mean_size": 11.1, "mean_absolute_difference_in_changes_between_members_as_percent_of_their_mean_size": 7.0}, "HSE06 against r²SCAN+rVV10": {"on_each_member's_sign": {"agree": 5, "disagree": 0}, "on_each_pair's_order": {"agree": 10, "disagree": 0}, "mean_difference": 0.429, "mean_absolute_difference_as_percent_of_the_mean_size": 29.1, "mean_absolute_difference_in_changes_between_members_as_percent_of_their_mean_size": 8.8}}}]}